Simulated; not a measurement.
{"formula": "Pb4Ga4GeS12", "space_group": "P-42_1c", "property": "relaxed structure and ground state", "method": {"name": "LDA", "program": "dft", "in_general": "The crystal is relaxed with density functional theory in a plane-wave PAW code, using LDA, the local density approximation, with spin. DFT starts from a learned potential's guess (PET-MAD or PET-OMat) where that lies near the starting structure, and from the starting structure too where the guess goes far. A few collinear magnetic orders are tried wherever a moment survives, and the relaxation keeps the starting symmetry unless such an order lowers it. All this is at 0 K, for perfectly ordered crystals, without zero-point energy, spin–orbit coupling, a Hubbard U or long-range dispersion forces.", "caveats": ["Spin–orbit coupling, which is left out, may narrow this gap. In our tests on 186 insulators with lead, pooled over methods from PBE and r²SCAN to hybrids and G₀W₀, it took 0.3 eV off the gap in the median, and up to 1.4.", "Its PAW files were made for PBE, and in tests two programs' LDA formation energies typically differed by 0.01 eV per atom, and by 0.02 in oxides."]}, "values": {"volume_Å3_per_atom": 22.06, "density_g_per_cm3": 5.61, "formation_energy_eV_per_atom": -0.614, "band_gap_eV": 2.03, "least_direct_gap_eV": 2.1, "magnetic_order": "none"}, "structure": {"cell": {"a": 12.513, "c": 5.919}, "sites": [["Pb", "8e", 0.0108, 0.3169, 0.4255], ["Ga", "8e", 0.1479, 0.7658, 0.9515], ["Ge", "2a", 0, 0, 0], ["S", "8e", 0.0161, 0.6415, 0.9479], ["S", "8e", 0.0906, 0.0968, 0.2482], ["S", "8e", 0.1878, 0.7984, 0.3168]], "relaxed_in": "LDA", "starting_structure": "a measured one from the Crystallography Open Database", "before_relaxation": {"space_group": "P-42_1c", "cell": {"a": 12.673, "c": 6.128}, "sites": [["Pb", "8e", 0.0106, 0.3139, 0.4118], ["Ga", "8e", 0.1482, 0.7645, 0.9509], ["Ge", "2a", 0, 0, 0], ["S", "8e", 0.0176, 0.6401, 0.9641], ["S", "8e", 0.0933, 0.0957, 0.2388], ["S", "8e", 0.1912, 0.797, 0.3044]]}}, "measured": ["Measured at an unlisted temperature: a = 12.673 Å and c = 6.128 Å (Chen et al., Inorganic Chemistry, 2013; COD 4335589). The relaxed volume is 5.8% smaller. In the measured cell, the relaxed fractional coordinates put every atom within 0.11 Å of its measured place."], "notes_on_the_results": {"notes": ["Relaxed Pb₄Ga₄GeS₁₂: space group P-42_1c, 42 atoms in the primitive cell, 22.06 Å³ per atom, 5.61 g/cm³", "Neighbours: Pb has 7 S at 2.83 to 3.26 Å [1 more S at 3.68 Å]. Ga has 4 S (1 at 2.24, 1 at 2.26 and 2 at 2.27 Å) [GaS₄ tetrahedron, angles 103 to 115°]. Ge has 4 S at 2.22 Å [GeS₄ tetrahedron, angles 97 to 116°]. S1 has 1 Ga at 2.27 Å and 4 Pb at 2.83 to 3.15 Å. S2 has 1 Ge at 2.22 Å, 1 Ga at 2.24 Å (Ge–S–Ga 102°) and 1 Pb at 3.11 Å. S3 has 2 Ga at 2.26 and 2.27 Å (106° apart) and 2 Pb at 2.94 and 3.26 Å. The shortest Ga–Ge distance is 3.48 Å, Pb–Ga 3.49 Å and Ga–Ga 3.62 Å.", "Formation energy: −0.614 eV per atom, from fcc Pb (space group Fm-3m), α-Ga (space group Cmce), Ge (space group Fd-3m) and orthorhombic S₈ (space group Fddd).", "Magnetism: no moments survive from a start with parallel spins.", "Band gap (LDA): 2.03 eV, indirect, from M to A. The least direct gap is 2.10 eV, at A. Spin–orbit coupling, which is left out, may narrow this gap. In our tests on 186 insulators with lead, pooled over methods from PBE and r²SCAN to hybrids and G₀W₀, it took 0.3 eV off the gap in the median, and up to 1.4."]}, "run_times": {"this_calculation": ["The learned potential PET-MAD, first guess at the structure, which DFT may not use (42 atoms): 26 s on 4 vCPUs (AMD EPYC).", "LDA single point (42 atoms, 12 k-points, spin-polarised): 50 s on 4 vCPUs (AMD EPYC).", "LDA single point (42 atoms, 63 k-points): 28 s on 16 vCPUs (AMD EPYC).", "LDA relaxation (42 atoms, 12 k-points, 7 steps): 39 s on 16 vCPUs (AMD EPYC).", "LDA single point with band energies, 3 runs (42 atoms, 12 k-points): from 12 s (bands at 9 k-points) to 40 s (bands at 25 k-points) on 16 vCPUs (AMD EPYC), summing to 82 s.", "Together these used 45 vCPU-minutes."]}}